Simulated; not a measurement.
{"material": "amorphous Zr₃₂Ta₂₇Al₂₆Hf₁₅ oxide", "family": "optical oxide films and glasses", "design": {"base": "Zr", "second": "Hf", "second_percent": 15, "third": "Ta", "third_percent": 27, "fourth": "Al", "fourth_percent": 26}, "nominal_atomic_percent": {"Al": 8.65, "Hf": 4.99, "O": 66.72, "Ta": 8.99, "Zr": 10.65}, "method": "One cell of this glass, which learned potentials quenched from the melt and DFT then relaxed. One cell's values scatter about the glass's. Springs kept the hot anions from pairing. So fast a quench leaves more disorder than a real glass has, and the composition may really crystallise or unmix. VASP then calculated the cells in r²SCAN+rVV10 at one k-point, without spin. A cell counts as relaxed if no force is over 0.15 eV/Å. A learned potential proposes how the ions follow a strain or a field, and directions in which it slides are pinned. That can leave one cell's modulus a fifth too high. The moduli are Voigt's averages, an upper bound. Neighbours are counted within 1.32 times the cation's usual distance to its three nearest anions, and their means are over the cations. The mean bond length averages each kind of bond's median. The formation energy is from the elements' crystals and molecules, whose runs had their own cutoff and k-meshes, with no correction. The electrons' responses are plain r²SCAN's. The spectrum is of independent electrons on a finer mesh, with the empty bands raised by HSE06's shift. Tauc's line is fitted where α is 30,000 to 200,000 per cm, and no gap is given where it ends well below the cells' lowest transitions. The index is at 633 nm, from ε∞ in a finite field, with that spectrum's dispersion.", "check_against_measurements": {"summary": "Against measurements on dense films and bulk glasses of oxides and oxynitrides, this method's mean error, and its root-mean-square error in a change, were: density 1% low and 5% (45 cases); Young's modulus 18% low and 21% (29 cases); index 1% high and 3% (34 cases); dielectric constant κ 3% low and 37% (76 cases); Tauc gap 13% low and 23% (31 cases, and 1 with no value). Over amorphous materials of all sorts, they were 1% high and 2% for 50 bond lengths, and 1% high and 13% for 53 coordination numbers. No formation energy or thermal conductivity was compared.", "properties": {"density": {"bar": "met", "least_change_taken_as_resolved": "12%"}, "Young's modulus": {"bar": "missed, with an error in a change of 21% (23% among films), against a bar of 11% and 64% for predicting no change", "least_change_taken_as_resolved": "26%"}, "refractive index": {"bar": "missed, with an error in a change of 4.1% among films, against a bar of 3.5% and 19% for predicting no change", "least_change_taken_as_resolved": "7%"}, "dielectric constant κ": {"bar": "missed, with an error in a change of 37% (45% among films), against a bar of 15% and 90% for predicting no change", "least_change_taken_as_resolved": "57%"}, "Tauc gap": {"bar": "missed, with an error in a change of 23%, against a bar of 9% and 39% for predicting no change", "least_change_taken_as_resolved": "26%"}, "mean bond length": {"bar": "missed, with an error in a change of 2.7% among films, against a bar of 2% and 22% for predicting no change", "least_change_taken_as_resolved": "4%"}, "mean coordination number": {"bar": "missed, with an error in a change of 13% (15% among films), against a bar of 10% and 69% for predicting no change", "least_change_taken_as_resolved": "17%"}}}, "known_limit": "In the comparison with measurements, five of nine films with much La or Zr had a calculated κ of 1.6 to 1.8 times the measured one, though two of LaLuO₃ had a third too little. So a rise in κ that comes from adding either may not be real.", "atoms_in_the_cell": {"Al": 9, "Hf": 5, "O": 68, "Ta": 9, "Zr": 11}, "density_g_per_cm3": 6.568, "youngs_modulus_gpa": 123.874, "mean_coordination": 6.0, "mean_bond_length_angstrom": 2.034, "formation_energy_ev_per_atom": -3.352, "bulk_modulus_gpa": 111.405, "shear_modulus_gpa": 47.112, "failures": [], "structure_from_the_learned_potential": {"cubic_cell_side_angstrom": 10.745, "positions_angstrom": {"Al": [[5.772, 3.672, 6.559], [3.512, 5.412, 2.236], [8.181, 10.211, 9.116], [4.518, 1.486, 0.908], [5.442, 6.704, 7.507], [4.025, 2.098, 8.58], [6.574, 4.015, 1.798], [7.084, 5.509, 3.953], [9.903, 6.957, 2.464]], "Hf": [[4.639, 9.663, 4.165], [6.313, 0.132, 6.841], [1.943, 7.485, 3.966], [8.252, 5.765, 7.931], [0.782, 1.898, 5.368]], "O": [[1.116, 7.9, 7.982], [8.841, 5.774, 9.842], [1.511, 2.496, 3.485], [8.777, 2.757, 9.429], [6.373, 9.294, 5.482], [3.364, 8.442, 5.32], [9.969, 2.024, 6.61], [7.144, 4.082, 7.706], [2.889, 9.264, 2.878], [3.354, 5.647, 4.001], [3.422, 10.305, 0.375], [8.951, 9.338, 5.819], [1.471, 3.908, 5.927], [10.181, 3.714, 4.366], [2.104, 1.401, 6.788], [4.229, 0.684, 2.952], [4.957, 5.13, 1.282], [4.771, 2.524, 10.145], [0.301, 0.18, 1.781], [6.637, 9.628, 8.553], [9.348, 8.922, 8.824], [4.518, 3.239, 5.217], [10.585, 2.825, 1.397], [8.191, 3.022, 1.58], [8.324, 5.718, 5.177], [2.806, 9.686, 8.346], [4.678, 8.335, 7.708], [3.072, 4.758, 10.061], [4.471, 3.59, 7.814], [1.812, 6.446, 5.882], [6.127, 6.165, 9.102], [6.846, 2.156, 6.248], [8.078, 0.718, 7.89], [0.586, 8.464, 5.288], [0.349, 0.082, 9.77], [8.464, 10.618, 0.052], [9.944, 5.256, 1.679], [6.578, 8.522, 0.234], [5.429, 5.404, 6.222], [0.271, 10.448, 7.082], [7.143, 7.251, 7.083], [9.588, 4.367, 7.283], [7.029, 4.465, 0.074], [5.353, 2.67, 1.943], [2.063, 4.465, 1.827], [9.114, 7.687, 0.964], [2.366, 1.94, 9.206], [2.777, 6.978, 2.01], [9.713, 1.026, 4.122], [8.858, 9.932, 2.31], [4.835, 0.609, 8.144], [3.994, 7.872, 10.366], [7.101, 0.858, 2.774], [1.286, 0.11, 4.39], [5.013, 0.542, 5.28], [6.623, 3.869, 3.667], [8.967, 7.785, 3.791], [3.574, 6.226, 7.574], [0.156, 4.104, 10.022], [5.78, 0.261, 0.378], [5.842, 9.132, 2.695], [6.29, 7.055, 4.294], [1.176, 8.43, 0.042], [2.777, 1.958, 1.147], [9.693, 6.857, 6.851], [0.429, 5.971, 3.682], [0.397, 8.325, 2.631], [7.382, 5.787, 2.198]], "Ta": [[9.205, 3.979, 0.111], [2.802, 8.541, 0.87], [7.698, 7.777, 5.278], [6.963, 10.026, 1.515], [8.519, 2.602, 7.54], [2.816, 7.916, 7.137], [0.427, 4.08, 2.78], [1.545, 0.345, 8.349], [10.318, 8.682, 7.186]], "Zr": [[5.574, 2.073, 3.895], [4.855, 9.545, 9.524], [9.152, 1.326, 2.304], [1.874, 3.37, 10.674], [7.406, 6.673, 0.386], [10.209, 9.674, 4.063], [3.314, 4.861, 5.88], [10.264, 9.489, 0.524], [5.025, 4.568, 9.943], [2.143, 0.671, 2.615], [10.619, 5.272, 5.715]]}}, "structure_relaxed_by_dft": {"cubic_cell_side_angstrom": 10.707, "positions_angstrom": {"Al": [[5.785, 3.648, 6.524], [3.549, 5.415, 2.195], [8.182, 10.155, 9.07], [4.406, 1.439, 0.786], [5.43, 6.717, 7.49], [3.715, 2.018, 8.19], [6.5, 3.977, 1.745], [7.062, 5.473, 3.908], [9.835, 6.893, 2.444]], "Hf": [[4.626, 9.637, 4.138], [6.325, 0.149, 6.786], [1.965, 7.439, 3.926], [8.189, 5.759, 7.927], [0.902, 1.857, 5.481]], "O": [[1.117, 7.895, 7.945], [8.777, 5.738, 9.846], [1.57, 2.506, 3.584], [8.77, 2.708, 9.443], [6.357, 9.268, 5.416], [3.361, 8.423, 5.289], [10.125, 2.05, 6.797], [7.092, 4.037, 7.77], [2.848, 9.239, 2.859], [3.359, 5.657, 3.965], [3.425, 10.354, 0.376], [8.922, 9.326, 5.78], [1.5, 3.894, 5.972], [10.161, 3.682, 4.399], [2.364, 1.434, 6.891], [4.176, 0.665, 2.949], [4.996, 5.141, 1.241], [4.515, 2.449, 9.965], [0.251, 0.141, 1.911], [6.637, 9.607, 8.483], [9.311, 8.856, 8.736], [4.513, 3.247, 5.177], [10.533, 2.79, 1.491], [8.143, 3.026, 1.605], [8.277, 5.67, 5.163], [2.793, 9.66, 8.405], [4.671, 8.353, 7.644], [3.126, 4.839, 10.016], [4.396, 3.571, 7.705], [1.839, 6.432, 5.872], [6.127, 6.154, 9.065], [6.89, 2.169, 6.221], [8.11, 0.698, 7.844], [0.596, 8.42, 5.244], [0.252, 0.022, 9.804], [8.429, 10.505, 0.058], [9.945, 5.22, 1.692], [6.534, 8.515, 0.194], [5.452, 5.391, 6.219], [0.361, 10.432, 7.005], [7.121, 7.25, 7.049], [9.521, 4.373, 7.275], [6.97, 4.366, 0.018], [5.269, 2.631, 1.838], [2.097, 4.453, 1.839], [9.012, 7.653, 0.977], [2.186, 1.927, 9.201], [2.787, 6.967, 1.967], [9.704, 1.02, 4.233], [8.772, 9.917, 2.369], [4.834, 0.628, 8.054], [3.995, 7.908, 10.305], [7.046, 0.874, 2.788], [1.347, 0.105, 4.454], [5.017, 0.565, 5.243], [6.541, 3.858, 3.604], [8.954, 7.732, 3.783], [3.596, 6.221, 7.562], [0.171, 4.087, 10.054], [5.787, 0.31, 0.332], [5.765, 9.096, 2.621], [6.265, 7.021, 4.238], [1.183, 8.436, 0.036], [2.695, 1.967, 1.165], [9.651, 6.836, 6.817], [0.447, 5.936, 3.694], [0.367, 8.262, 2.572], [7.394, 5.739, 2.16]], "Ta": [[9.163, 3.975, 0.152], [2.81, 8.551, 0.861], [7.665, 7.75, 5.235], [6.933, 10.007, 1.479], [8.533, 2.586, 7.561], [2.819, 7.903, 7.105], [0.474, 4.049, 2.816], [1.462, 0.291, 8.435], [10.283, 8.646, 7.112]], "Zr": [[5.503, 2.067, 3.813], [4.864, 9.576, 9.458], [9.097, 1.355, 2.424], [1.942, 3.425, 10.625], [7.265, 6.631, 0.363], [10.213, 9.65, 4.031], [3.346, 4.86, 5.869], [10.198, 9.389, 0.623], [5.029, 4.411, 9.787], [2.119, 0.698, 2.643], [10.593, 5.235, 5.721]]}}, "run_times": ["melt and quench on the learned potential PET-MAD-S 1.6 (with VASP's single points, to correct its pressure), 6 runs (100 to 102 atoms): 3,153 to 6,646 s each on 4 vCPUs (AMD EPYC, Intel Xeon).", "r²SCAN+rVV10 relaxation in VASP, 6 runs (100 to 102 atoms): 329 to 854 s each on 16 vCPUs (AMD EPYC, Intel Xeon).", "r²SCAN response to a field in VASP, 4 runs (100 to 102 atoms): 813 to 2,303 s each on 16 vCPUs (AMD EPYC, Intel Xeon).", "r²SCAN+rVV10 force constants in VASP, 4 runs (100 to 102 atoms): 534 to 738 s each on 16 vCPUs (AMD EPYC).", "r²SCAN+rVV10 elastic constants in VASP, 5 runs (100 to 102 atoms): 676 to 1,462 s each on 16 vCPUs (AMD EPYC, Intel Xeon).", "HSE06 levels in VASP, 4 runs (100 to 102 atoms): 145 to 436 s each on 16 vCPUs (AMD EPYC, Intel Xeon).", "r²SCAN optical spectrum in VASP, 4 runs (100 to 102 atoms): 439 to 769 s each on 16 vCPUs (Intel Xeon).", "r²SCAN+rVV10 elastic constants in VASP, with no result: 1,364 s on 16 vCPUs (AMD EPYC)."]}